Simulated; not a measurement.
{"formula": "ScMo2O6", "space_group": "P2_1", "property": "refractive index and optical absorption", "method": {"name": "r²SCAN+U by independent particles, moved to HSE06's gap, without excitons, local fields, phonons or spin–orbit coupling", "program": "dft", "known_error": "We have no test on magnets, and in our tests on 54 other crystals with direct gaps over 1.2 eV, it missed the refractive index measured below the gap by 3% on average."}, "notes": ["Those differ slightly, which adds to the error of any difference between the runs, and can by itself fail a check.", "In a magnet one shift for all transitions is crude, and those within an ion's own shell, which colour many such crystals, are missing.", "The onsets share the error of HSE06's gap. In our one test on a magnet of a 4d or 5d metal HSE06's gap was about 2 eV wider than the measured one, and in 44 magnetic insulators of 3d metals it missed by 0.7 eV on average.", "The remaining notes are on the crystal's structure and ground state.", "The gap in r²SCAN+U may be too narrow, but a U on Mo or W can also open a gap in a crystal that is really a metal.", "r²SCAN+U can choose the wrong magnetic order, or give one to a crystal that really has none.", "With a U, an order of the d orbitals can distort a crystal far more than it really does."], "caution": "Some of these results are doubtful; see the notes after them.", "values": {"refractive_index_at_long_wavelengths": 2.67, "electronic_permittivity": 7.11, "refractive_index_at_589_nm": 2.73, "refractive_index_at_589_nm_by_polarisation": {"at 8° from a": 2.56, "nearly perpendicular to the ab plane": 2.68, "along b": 3.01}, "birefringence_at_long_wavelengths": 0.17, "birefringence_at_589_nm": 0.448, "abbe_number": null, "onset_of_direct_absorption_at_1_per_μm_eV": 1.29, "onset_above_band_gap_eV": 0.31, "onset_of_direct_absorption_at_10_per_μm_eV": 1.74, "direct_absorption_at_589_nm_per_μm": 17, "efficiency_of_an_ideal_solar_cell_0.5_μm_thick_by_direct_absorption_percent": 22.3}, "structure": {"cell": {"a": 5.673, "b": 4.685, "c": 7.884, "beta": 92.06}, "sites": [["Sc", "2a", 0.2471, 0, 0.4994], ["Mo", "2a", 0.0832, 0.512, 0.8347], ["Mo", "2a", 0.425, 0.5086, 0.1751], ["O", "2a", 0.0547, 0.6817, 0.6106], ["O", "2a", 0.1237, 0.3132, 0.0638], ["O", "2a", 0.2161, 0.7904, 0.2497], ["O", "2a", 0.2885, 0.201, 0.7392], ["O", "2a", 0.3945, 0.7162, 0.9367], ["O", "2a", 0.4472, 0.3162, 0.3897]], "relaxed_in": "r²SCAN+U (U = 2.7 eV on Mo)", "starting_structure": "a calculated one from the Open Quantum Materials Database"}, "ground_state": {"method": "r²SCAN+U", "program": "dft", "energy_above_hull_meV_per_atom": 33, "magnetic_order": "antiferromagnetic"}, "notes_on_the_results": {"notes": ["Every transition is moved up by 0.18 eV, which makes the least direct gap 1.28 eV, as in HSE06. The band gap in HSE06 is 0.97 eV, and without phonons nothing is absorbed between the two.", "The transition across r²SCAN+U's least direct gap is weak: its Kane energy 2|p|²/m is 0.36 eV, as a mean over polarisations. The first transition at that point whose mean Kane energy is 1 eV or more lies 2.63 eV higher.", "Some polarisation reaches 1 per μm at 1.28 eV, and at 1.51 eV all of them do, a spread of 0.23 eV. The first polarisation lies at 7° from a and the last along c, 83° apart.", "Up to 8 eV, the mean ε₂, smoothed, has peaks of 4.5 at 2.0 eV and 5.9 at 4.7 eV.", "Light of 589 nm lies above the direct gap, so the index there is the real part of a complex one, which we haven't tested and which can change fast with the wavelength. The mean index doesn't rise from 656 nm to 486, where it is 2.89 and 2.32, so it has no Abbe number.", "Sunlight (AM1.5G) offers 49.7 mA/cm² above the band gap of 0.97 eV, of which a film 500 nm thick on a mirror, with no reflection at its front, absorbs 35.8 by direct transitions. With only the radiative loss of a perfect absorber with that gap, a film's efficiency would be 22.3%. With so indirect a gap a real film also absorbs with a phonon's help, as silicon does, and could be far more efficient.", "HSE06 can hold up moments and open a false gap in a compound of a 4d or 5d metal that is really a metal, as many ruthenates and molybdates are.", "The remaining notes are on the crystal's structure and ground state.", "The crystal's relaxation began in space group P2_1/c with 18 atoms in the primitive cell, and didn't keep that symmetry.", "A U works against bonds between atoms of Mo or W, and favours moments in their place: in our tests with r²SCAN, it removed the pairs of MoO₂'s measured structure, and took the real La₂Mo₂O₇ from 9 to 67 meV per atom above the hull. Here such atoms have moments and lie near enough to bond, so those moments, the structure and any gap may be false, and the crystal may seem more stable than it is."]}, "run_times": {"this_property": ["HSE06 single point with band energies (36 atoms, 18 k-points, bands at 9 k-points, spin-polarised): 3.8 min on 16 vCPUs (AMD EPYC).", "PBEsol+U single point, 2 runs (36 atoms, 9 k-points, spin-polarised): 15 to 29 s each on 4 vCPUs (AMD EPYC).", "PBEsol+U search for the lowest filling of the orbitals (36 atoms, 9 k-points, spin-polarised, light settings): 2.1 min on 4 vCPUs (AMD EPYC).", "HSE06 single point with band energies (36 atoms, 18 k-points, bands at 9 k-points, spin-polarised): 15 min on 16 vCPUs (AMD EPYC).", "r²SCAN+U single point with independent-particle optics, 2 runs (36 atoms, 100 k-points, spin-polarised): 2.1 min (1 k-point for the optics, 105 empty bands) and 50 min (156 empty bands) on 16 vCPUs (AMD EPYC).", "Together these used 19 vCPU-hours."]}}